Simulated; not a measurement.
{"formula": "La2Pt4GaSb3", "space_group": "P-4m2", "property": "band gap", "method": {"name": "HSE06, without phonons or spin–orbit coupling, but for the values that name the coupling", "program": "dft", "known_error": "In our tests HSE06 closed several narrow gaps, of up to 0.3 eV, and an optical one of 0.75 eV. A zero can also be false where the real crystal has a lower symmetry."}, "values": {"band_gap_eV": 0.0, "band_gap_with_spin_orbit_eV": 0.0}, "structure": {"cell": {"a": 4.568, "c": 10.523}, "sites": [["La", "2g", 0, 0.5, 0.2472], ["Pt", "1a", 0, 0, 0], ["Pt", "1b", 0.5, 0.5, 0], ["Pt", "2g", 0, 0.5, 0.619], ["Ga", "1c", 0.5, 0.5, 0.5], ["Sb", "1d", 0, 0, 0.5], ["Sb", "2g", 0, 0.5, 0.8671]], "relaxed_in": "r²SCAN", "starting_structure": "a calculated one from the Alexandria database"}, "ground_state": {"method": "r²SCAN", "program": "dft", "energy_above_hull_meV_per_atom": 21, "band_gap_eV": 0.0, "band_gap_with_spin_orbit_eV": 0.0, "magnetic_order": "none"}, "notes_on_the_results": {"notes": ["When HSE06 is made self-consistent with spin–orbit coupling, there is still no gap."]}, "run_times": {"this_property": ["HSE06 single point with band energies (10 atoms, 72 k-points, bands at 7 k-points): 50 s on 16 vCPUs (Intel Xeon).", "r²SCAN+SOC single point with band energies (10 atoms, 128 k-points, with a search for the band edges over many further k-points): 39 s on 16 vCPUs (AMD EPYC).", "HSE06+SOC single point with band energies (10 atoms, 72 k-points, bands at 4 k-points): 4.0 min on 32 vCPUs (AMD EPYC).", "Together these used 2.5 vCPU-hours."]}}